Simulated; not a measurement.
{"formula": "SrCaCr2O8", "space_group": "I-4m2", "property": "infrared spectrum", "method": {"name": "r²SCAN, from the harmonic vibrations at Γ and the Born charges", "program": "dft", "known_error": "In our tests of r²SCAN on 200 measured infrared and Raman lines of 41 crystals, half of the frequencies were within 1.6% and nine in ten within 7%, soft ones worst, but no intensity was compared with a measurement."}, "notes": ["By symmetry, the optical modes are 4A1 + 2B1, seen in Raman spectra alone; 7B2 + 9E, seen in both Raman and infrared spectra; and 2A2, seen in neither.", "Only a few kinds of bond are examined in naming a mode's motion, so it may also stretch others.", "The lines are at their harmonic, transverse frequencies. Stability away from Γ wasn't calculated. Intensities are areas, averaged over directions and for a mole of the formula as it's written. A relative one has the largest as 100, and is null where symmetry forbids the line. Brackets give the direction of the field that is absorbed. Only the main shares of the kinetic energy are given.", "The remaining notes are on the crystal's structure and ground state.", "In a chromate or an alkali metal's vanadate, the gap in r²SCAN can be too wide, as four were by 15 to 23% in our tests."], "values": {"infrared_active_lines": 16, "strongest_line_cm-1": 901, "its_intensity_km_per_mol": 3383, "total_intensity_km_per_mol": 7031, "highest_polar_longitudinal_frequency_cm-1": 1022, "lines": [{"frequency_cm-1": 49, "symmetry": "A2", "relative_intensity": null, "raman_active": false, "kinetic_energy": "O 100%", "motion": "turns CrO₄ groups"}, {"frequency_cm-1": 101, "symmetry": "E (⊥ c)", "relative_intensity": 0, "raman_active": true, "kinetic_energy": "O 50%, Cr 33%", "motion": "shifts CrO₄ groups"}, {"frequency_cm-1": 127, "symmetry": "E (⊥ c)", "relative_intensity": 2, "raman_active": true, "kinetic_energy": "O 66%, Sr 28%", "motion": "turns CrO₄ groups"}, {"frequency_cm-1": 130, "symmetry": "B2 (∥ c)", "relative_intensity": 0, "raman_active": true, "kinetic_energy": "O 29%, Sr 28%, Cr 27%", "motion": "shifts CrO₄ groups"}, {"frequency_cm-1": 143, "symmetry": "A2", "relative_intensity": null, "raman_active": false, "kinetic_energy": "O 100%", "motion": "turns CrO₄ groups"}, {"frequency_cm-1": 169, "symmetry": "E (⊥ c)", "relative_intensity": 14, "raman_active": true, "kinetic_energy": "Ca 71%, O 21%"}, {"frequency_cm-1": 194, "symmetry": "B2 (∥ c)", "relative_intensity": 15, "raman_active": true, "kinetic_energy": "Ca 71%, O 22%"}, {"frequency_cm-1": 209, "symmetry": "E (⊥ c)", "relative_intensity": 0, "raman_active": true, "kinetic_energy": "O 52%, Sr 22%, Cr 19%"}, {"frequency_cm-1": 227, "symmetry": "B2 (∥ c)", "relative_intensity": 9, "raman_active": true, "kinetic_energy": "Sr 47%, O 33%, Cr 20%"}, {"frequency_cm-1": 232, "symmetry": "E (⊥ c)", "relative_intensity": 5, "raman_active": true, "kinetic_energy": "O 80%", "motion": "turns CrO₄ groups"}, {"frequency_cm-1": 316, "symmetry": "B1", "relative_intensity": null, "raman_active": true, "kinetic_energy": "O 100%", "motion": "bends CrO₄ groups"}, {"frequency_cm-1": 354, "symmetry": "B1", "relative_intensity": null, "raman_active": true, "kinetic_energy": "O 100%", "motion": "bends CrO₄ groups"}, {"frequency_cm-1": 357, "symmetry": "E (⊥ c)", "relative_intensity": 0, "raman_active": true, "kinetic_energy": "O 78%, Cr 22%", "motion": "bends CrO₄ groups"}, {"frequency_cm-1": 389, "symmetry": "A1", "relative_intensity": null, "raman_active": true, "kinetic_energy": "O 100%", "motion": "bends CrO₄ groups"}, {"frequency_cm-1": 396, "symmetry": "E (⊥ c)", "relative_intensity": 0, "raman_active": true, "kinetic_energy": "O 83%, Cr 17%", "motion": "bends CrO₄ groups"}, {"frequency_cm-1": 422, "symmetry": "A1", "relative_intensity": null, "raman_active": true, "kinetic_energy": "O 100%", "motion": "bends CrO₄ groups"}, {"frequency_cm-1": 441, "symmetry": "B2 (∥ c)", "relative_intensity": 0, "raman_active": true, "kinetic_energy": "O 76%, Cr 23%", "motion": "bends CrO₄ groups"}, {"frequency_cm-1": 477, "symmetry": "B2 (∥ c)", "relative_intensity": 0, "raman_active": true, "kinetic_energy": "O 77%, Cr 22%", "motion": "bends CrO₄ groups"}, {"frequency_cm-1": 901, "symmetry": "E (⊥ c)", "relative_intensity": 100, "raman_active": true, "kinetic_energy": "O 67%, Cr 33%", "motion": "stretches Cr–O antisymmetrically"}, {"frequency_cm-1": 904, "symmetry": "B2 (∥ c)", "relative_intensity": 12, "raman_active": true, "kinetic_energy": "O 64%, Cr 36%", "motion": "stretches Cr–O antisymmetrically"}, {"frequency_cm-1": 914, "symmetry": "A1", "relative_intensity": null, "raman_active": true, "kinetic_energy": "O 100%", "motion": "stretches Cr–O symmetrically"}, {"frequency_cm-1": 937, "symmetry": "E (⊥ c)", "relative_intensity": 5, "raman_active": true, "kinetic_energy": "O 68%, Cr 32%", "motion": "stretches Cr–O antisymmetrically"}, {"frequency_cm-1": 941, "symmetry": "B2 (∥ c)", "relative_intensity": 45, "raman_active": true, "kinetic_energy": "O 64%, Cr 35%", "motion": "stretches Cr–O antisymmetrically"}, {"frequency_cm-1": 943, "symmetry": "A1", "relative_intensity": null, "raman_active": true, "kinetic_energy": "O 100%", "motion": "stretches Cr–O symmetrically"}]}, "structure": {"cell": {"a": 7.393, "c": 6.391}, "sites": [["Sr", "2a", 0, 0, 0], ["Ca", "2c", 0, 0.5, 0.25], ["Cr", "2b", 0, 0, 0.5], ["Cr", "2d", 0, 0.5, 0.75], ["O", "8i", 0.1786, 0, 0.653], ["O", "8i", 0.3262, 0, 0.0911]], "relaxed_in": "r²SCAN", "starting_structure": "a calculated one from the Alexandria database"}, "ground_state": {"method": "r²SCAN", "program": "dft", "energy_above_hull_meV_per_atom": 16, "magnetic_order": "none"}, "notes_on_the_results": {"notes": ["The Born charges, as means over directions and each element's atoms, are 2.86 for Sr, 2.89 for Ca, 3.11 for Cr and −1.50 for O. A line's dipole needn't follow from the mean Born charges, since their principal values run from −3.08 to −0.57 for O."]}, "run_times": {"this_property": ["r²SCAN DFPT Γ-point phonons, permittivity and Born charges with their ground state (12 atoms, 5×5×5 k-mesh, further k-points of its own for the field's response): 27 s on 16 vCPUs (AMD EPYC)."]}}